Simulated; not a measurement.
{"formula": "Cs2K(CO3)2", "space_group": "C2/m", "property": "a calculation that gave no result", "of": {"calculation": "the phonons' Boltzmann equation", "settings": {"functional": "r2SCAN", "temperature": 300, "grain": 100}}, "method": {"name": "the phonons' Boltzmann equation, for the crystal as relaxed in r²SCAN", "program": "dft"}, "notes": ["The remaining notes are on the crystal's structure and ground state.", "r²SCAN can give a metal moments that are too large, or that the real one lacks, and can choose the wrong order."], "caution": "The crystal's structure or ground state is in some doubt; see the notes after the results.", "structure": {"cell": {"a": 10.703, "b": 6.035, "c": 7.19, "beta": 120.7}, "sites": [["Cs", "4i", 0.2155, 0, 0.6711], ["K", "2a", 0, 0, 0], ["C", "4i", 0.4229, 0, 0.2385], ["O", "4i", 0.2938, 0, 0.2062], ["O", "8j", 0.0129, 0.3162, 0.7476]], "relaxed_in": "r²SCAN", "starting_structure": "a calculated one from the Alexandria database"}, "ground_state": {"method": "r²SCAN", "program": "dft", "energy_above_hull_meV_per_atom": 17, "magnetic_order": "ferromagnetic", "kind_of_order_is_decided_in_this_method": false}, "notes_on_the_results": {"notes": ["The conductivity isn't settled, since in 16 of the 64 pairs of displaced supercells the electrons settled with other magnetic moments than the crystal's at rest. The supercells have other k-points and another smearing than the ground state, which can change a metal's moments too.", "The remaining notes are on the crystal's structure and ground state.", "The magnetic order is undecided, since a rougher run with opposed spins, which are slight within the atomic spheres, ended near or below parallel spins and wasn't followed up.", "The ground state's Fermi level lies less than 0.1 eV above a gap of about 0.6 eV, with 1 electron between them for every 11 atoms, and about 0.1 eV below a gap of about 5.0 eV, with 1 hole between them for every 11 atoms. The crystal's carriers and moments are those of holes in its anions' p bands. A functional without exact exchange spreads such holes too far, and so can a hybrid on the same symmetric structure. A real crystal would probably trap them, on single anions or in bonds between two, and not be a magnetic metal."]}, "run_times": {"this_calculation": ["Drawing of randomly displaced supercells: 1 s on 4 vCPUs (AMD EPYC).", "r²SCAN single point, 132 runs (spin-polarised): from 12 s (55 atoms, 16 k-points) to 2.5 min (55 atoms, 60 k-points) on 16 vCPUs, summing to 94 min.", "Together these used 25 vCPU-hours."]}}